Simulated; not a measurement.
{"formula": "Ra2UO4", "space_group": "Pbam", "property": "magnetic ordering temperature, exchange couplings and magnons", "method": {"name": "r²SCAN+U (U = 1 eV on uranium) fit to collinear orders' energies, with a classical Monte Carlo", "program": "The DFT code and UppASD 6.0.2", "known_error": "Our tests had too few crystals with such spins to give its error."}, "notes": ["These values belong to the calculated collinear order, which may well not be the real one, and another order would have others.", "The couplings are from the energies of collinear orders, with the relaxed crystal held. 13 runs were made, in cells of up to 28 atoms. The k-meshes have 36 to 72 points.", "The Curie–Weiss temperature is much rougher than an ordering temperature, and can have the wrong sign where couplings compete.", "With the same couplings, quantum spins S would have mean-field and Curie–Weiss temperatures (S + 1)/S times as large as these classical ones.", "With a U the couplings and magnons may still be too strong. Classical spins order too low, which can hide that in the temperature.", "The remaining notes are on the crystal's structure and ground state.", "Nearly all the compounds of Ra from which the hull is built are copies of like elements' compounds, so a missing competing phase is likelier than usual.", "The ground state's moments on uranium are the spins alone, without the orbital moments that spin–orbit coupling brings. The real moments on uranium, and their order, may be quite different, or they may vanish.", "In our tests on UO₂, CeO₂ and CeF₃, the gap in r²SCAN+U was about 1 to 3 eV too narrow (against the measured gaps in Chen and Kaltsoyannis, J. Phys. Chem. C 126, 11426, 2022; Lukens et al., Chemical Science, 2023; and Itoh et al., Journal of Luminescence, 2009).", "With spin–orbit coupling a gap in r²SCAN+U is usually too narrow, so it needn't be nearer the real one than the gap without.", "r²SCAN+U can choose the wrong magnetic order, or give one to a crystal that really has none."], "caution": "Some of these results are doubtful; see the notes after them.", "structure": {"cell": {"a": 6.663, "b": 11.097, "c": 3.754}, "sites": [["Ra", "4g", 0.0584, 0.3232, 0], ["U", "2b", 0, 0, 0.5], ["O", "4g", 0.2036, 0.048, 0], ["O", "4h", 0.1333, 0.8207, 0.5]], "relaxed_in": "r²SCAN+U (U = 1 eV on uranium)", "starting_structure": "a guess, made by putting other elements into another crystal's structure, with its cell estimated from like compounds, by learned potentials and a fit to DFT's volumes"}, "values": {"neel_temperature_K": null}, "ground_state": {"method": "r²SCAN+U", "program": "dft", "energy_above_hull_meV_per_atom": 6, "magnetic_order": "antiferromagnetic", "kind_of_order_is_decided_in_this_method": false}, "notes_on_the_results": {"notes": ["Because of the f moments of U, none of the figures below is given as a value.", "They are fitted to E = −Σ J e·e over pairs of unit vectors, so a positive J favours parallel spins. There are 4 couplings, out to 7.5 Å, which take in those of longer bonds. Of the couplings, 2 are too small to tell from none, and taken as none. The model lacks a coupling between spins two steps apart along a row of neighbours, at 7.5 Å, which no order in a merely doubled cell can show. The fit misses the energies by 0.08 meV per spin, where those energies span 8.1 meV per spin. So large a misfit could hide weak couplings that matter, so the results are rough. The spins are U 2.0 μB, by the orders' net moments. Spin–orbit coupling is left out, and the functional describes the f moments of U badly, so what follows may be far from the truth.", "The chief couplings in meV, each with the first atom's number of such neighbours and how their spins lie: U–U +3.84 (2 at 3.75 Å, parallel), −0.15 (2 at 6.66 Å, opposed).", "All of one atom's couplings add up to: U +7.98 meV. In such a sum each counts as positive where it favours this order. In the model, parallel spins lie 0.30 meV per spin above this order, with the structure held.", "In the model this order is stable against every small turn, so no spiral, canting or other order lies lower. But the coupling that the model lacks, two steps along a row, can turn such an order into a spiral, and usually lowers the ordering temperature. So a spiral isn't ruled out for the crystal.", "In a classical Monte Carlo (UppASD) it orders at 4.8 K, against 31 K in mean field. In one direction its order has next to no stiffness, since its layers or chains are hardly coupled or since couplings cancel, and a lone layer or chain of such spins never quite orders. So the Monte Carlo's figure is only an estimate: the temperature at which the order spreads across the finite sample that was simulated, or across one of its layers. Whether and where the real crystal orders would depend on its anisotropy and on quantum fluctuations, which are left out. The Curie–Weiss temperature is +29 K for these classical spins.", "Magnons, by UppASD's linear spin-wave theory without anisotropy: their band is 16 meV wide, and long waves travel at 0.88 km/s in the fastest direction. The long waves' speed in the slowest direction couldn't be settled.", "The remaining notes are on the crystal's structure and ground state.", "The magnetic order is undecided, since the lowest states are too close to rank with confidence.", "The gap depends on the order: in r²SCAN+U and on the same k-points, another state, with a net moment of 2.0 μB per formula unit, has a gap that is 0.06 eV narrower.", "The ground state's band edges weren't searched for again with spin–orbit coupling, so its gap with that may be too wide."]}, "run_times": {"this_property": ["r²SCAN+U single point, 12 runs (spin-polarised): from 44 s (28 atoms, 36 k-points) to 2.1 min (28 atoms, 40 k-points) on 16 vCPUs (Intel Xeon), summing to 16 min.", "r²SCAN+U single point (14 atoms, 72 k-points, spin-polarised): 1.9 min on 4 vCPUs (Intel Xeon).", "UppASD, classical Heisenberg Monte Carlo temperature scan with the model's ground state and spin waves (4 spins and 8 couplings per cell, supercells of some thousands of spins): 23 s on 16 vCPUs (AMD EPYC).", "Together these used 4.5 vCPU-hours."]}}